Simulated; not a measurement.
{"formula": "SrIr2Al9", "space_group": "P6/mmm", "property": "relaxed structure and formation energy", "method": {"name": "r²SCAN", "program": "dft", "known_error": "On alloys and other crystals with few anions or none in our tests, it missed measured formation enthalpies by 0.05 eV per atom and volumes by 1.5% on average. Its competing phases and elements may have used one too. Put on one zero, their energies agreed within 0.13 meV per atom in nine of ten, but about one magnetic run in fifty ended in another state."}, "notes": ["A learned potential took the relaxation's first steps, and DFT finished it. No distortion of lower symmetry was looked for, except any that an order of spins or orbitals brings, so the crystal may be unstable against one.", "The values with spin–orbit coupling rest on a further run, with no atom moved. All the others leave it out.", "The hull is built from a list of measured and predicted phases of these elements, in the same method. Most of those were relaxed by a learned potential and then loosely by DFT, which in a few left the potential's cell as it was.", "In our tests the cohesive energies of 22 transition metals missed by 0.4 eV per atom on average, and a compound carries its elements' errors in proportion.", "The states at the Fermi level are averaged over about 0.1 eV.", "A label such as Al1 counts that element's sites, in the structure's order.", "The formation energy is relative to fcc Sr (ferromagnetic in r²SCAN, unlike the real metal; the moments lower that metal by about 8 meV per Sr atom), fcc Ir and fcc Al.", "Our list of phases has no other structure of this formula, so none was compared."], "structure": {"cell": {"a": 8.126, "c": 4.003}, "sites": [["Sr", "1a", 0, 0, 0], ["Ir", "2c", "1/3", "2/3", 0], ["Al", "3f", 0.5, 0, 0], ["Al", "6m", 0.2117, 0.4234, 0.5]], "relaxed_in": "r²SCAN", "before_relaxation": {"source": "a calculated one from the Open Quantum Materials Database", "space_group": "P6/mmm", "cell": {"a": 8.188, "c": 3.999}, "sites": [["Sr", "1a", 0, 0, 0], ["Ir", "2c", "1/3", "2/3", 0], ["Al", "3f", 0.5, 0, 0], ["Al", "6m", 0.21, 0.42, 0.5]]}}, "values": {"formation_energy_eV_per_atom": -0.595, "energy_above_hull_meV_per_atom": 0, "cohesive_energy_eV_per_atom": 4.63, "band_gap_eV": 0.0, "states_at_fermi_level_per_eV_per_atom": 0.12, "unenhanced_sommerfeld_coefficient_mJ_per_K2_per_mol_of_atoms": 0.28, "density_g_per_cm3": 5.18, "volume_Å3_per_atom": 19.08, "magnetic_order": "none", "formation_energy_with_spin_orbit_eV_per_atom": -0.59, "band_gap_with_spin_orbit_eV": 0.0, "states_at_fermi_level_with_spin_orbit_per_eV_per_atom": 0.12, "dimensions_of_bonding": 3, "is_polar": false, "nearest_neighbours_Å": {"Ir–Al": 2.35, "Sr–Al": 3.59}, "neighbours": {"Sr": "12 Al at 3.59 Å and 2 Sr at 4.00 Å", "Ir": "9 Al (3 at 2.35 and 6 at 2.63 Å)", "Al1": "2 Ir at 2.35 Å (180° apart) and 8 Al at 2.90 Å", "Al2": "2 Ir at 2.63 Å (99° apart), 8 Al (4 at 2.90, 2 at 2.97 and 2 at 2.98 Å) and 2 Sr at 3.59 Å"}, "lowest_mixture_of_other_formulas": [{"formula": "SrIr2Al10", "space_group": "Cmcm", "share_of_atoms": 0.812, "formation_energy_eV_per_atom": -0.559, "structure_is_from": "Alexandria"}, {"formula": "Sr2Ir3Al9", "space_group": "Cmcm", "share_of_atoms": 0.146, "formation_energy_eV_per_atom": -0.737, "structure_is_by_analogy": true}, {"formula": "IrAl3", "space_group": "P6_3/mmc", "share_of_atoms": 0.042, "formation_energy_eV_per_atom": -0.742, "structure_is_from": "the Materials Project"}], "energy_above_that_mixture_meV_per_atom": -3}, "notes_on_the_results": {"notes": ["The relaxed crystal is itself among the listed phases, one built by analogy with a form of SrCo₂Al₉.", "No moments survive from a start with parallel spins."]}, "run_times": {"relaxation_and_ground_state": ["The learned potential PET-MAD, first guess at the structure, which DFT may not use (12 atoms): 15 s on 4 vCPUs (AMD EPYC).", "r²SCAN single point, 4 runs (12 atoms): from 6 s (225 k-points, light settings) to 12 s (432 k-points) on 4 vCPUs (AMD EPYC), summing to 38 s.", "r²SCAN relaxation (12 atoms, 225 k-points, 5 steps): 7 s on 16 vCPUs (AMD EPYC).", "r²SCAN single point with band energies (12 atoms, 250 k-points, bands at 98 k-points): 12 s on 16 vCPUs (AMD EPYC).", "r²SCAN single point with density of states (12 atoms, 112 k-points, 896-point k-mesh for the density of states): 11 s on 4 vCPUs (AMD EPYC).", "r²SCAN+SOC single point with density of states (12 atoms, 112 k-points, 896-point k-mesh for the density of states): 18 s on 16 vCPUs (AMD EPYC).", "Together these used 14 vCPU-minutes."]}}